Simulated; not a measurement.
{"formula": "PdRh3Se8", "space_group": "C2/m", "property": "plasma frequency and Fermi velocity", "method": {"name": "r²SCAN+rVV10", "program": "The DFT code and BoltzTraP2 26.3.1", "known_error": "In our tests on 28 metals, its plasma frequencies missed the measured ones by 13% in the median and were mostly too high, most of all in the magnets Fe and FeSn, at 1.7 and 2.6 times the measured."}, "notes": ["BoltzTraP2 interpolated the bands from 1859 irreducible k-points. The sums over the Fermi surface are at 300 K, without spin–orbit coupling. The plasma frequency is Drude's, unscreened. All electrons are taken to have one mean free path λ, which isn't calculated. Correlations that make electrons heavier are left out."], "structure": {"cell": {"a": 10.019, "b": 7.361, "c": 8.057, "beta": 128.02}, "sites": [["Pd", "2a", 0, 0, 0], ["Rh", "2b", 0, 0.5, 0], ["Rh", "4f", 0.25, 0.25, 0.5], ["Se", "4i", 0.0402, 0, 0.3419], ["Se", "4i", 0.4607, 0, 0.6632], ["Se", "8j", 0.2124, 0.2532, 0.1666]], "relaxed_in": "r²SCAN+rVV10", "starting_structure": "a calculated one from the Alexandria database"}, "values": {"plasma_frequency_eV": 3.96, "rms_fermi_velocity_1e5_m_per_s": 4.92, "resistivity_times_mean_free_path_1e-16_ohm_m2": 16.8, "lowest_plasma_frequency_eV": 3.45, "highest_plasma_frequency_eV": 4.22, "resistivity_times_mean_free_path_along_best_axis_1e-16_ohm_m2": 14.8, "resistivity_times_mean_free_path_along_worst_axis_1e-16_ohm_m2": 21.4}, "ground_state": {"method": "r²SCAN+rVV10", "program": "dft", "energy_above_hull_meV_per_atom": 48, "magnetic_order": "none"}, "notes_on_the_results": {"notes": ["The plasma frequency is 4.22 eV at 5° from the normal to the ab plane, 4.17 along b and 3.45 at 5° from a, with a root mean square of 3.96. On their own k-mesh, these sums have 0.48 states per eV and atom at the Fermi level.", "The resistivity times λ is 14.8 × 10⁻¹⁶ Ω m² at 3° from the normal to the ab plane, 15.5 along b and 21.4 at 3° from a, with a harmonic mean of 16.8."]}, "run_times": {"this_property": ["r²SCAN+rVV10 single point with band energies, 8 runs (12 atoms, 189 k-points): from 12 s (bands at 97 k-points) to 44 s (bands at 930 k-points) on 16 vCPUs (AMD EPYC), summing to 3.6 min.", "BoltzTraP2, band interpolation and Boltzmann transport, 4 runs (12 atoms, 6 bands): from 5 s (97 irreducible k-points) to 16 s (1,859 irreducible k-points) on 4 vCPUs (Intel Xeon), summing to 33 s.", "Together these used 59 vCPU-minutes."]}}